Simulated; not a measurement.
{"formula": "Bi2ZnO4", "space_group": "C2/m", "property": "relaxed structure and formation energy", "method": {"name": "r²SCAN+rVV10", "program": "dft", "known_error": "On layered crystals in our tests, it missed measured formation enthalpies by 0.08 eV per atom and volumes by 1.9% on average. Its competing phases and elements may have used any of our builds. Put on one zero, their energies agreed within 0.13 meV per atom in nine of ten, but about one magnetic run in fifty ended in another state."}, "notes": ["The values with spin–orbit coupling rest on a further run, with no atom moved. All the others leave it out. In our tests on four compounds of Pb, formation energies lay 0.12 eV per atom below measured enthalpies on average without the coupling, and 0.03 below with it.", "The hull is built from a list of measured and predicted phases of these elements, in the same method. Most of those were relaxed by a learned potential and then loosely by DFT, which in a few left the potential's cell as it was.", "Without spin–orbit coupling, which lowers free atoms of Tl, Pb, Bi and Po, the cohesive energy is too high.", "A label such as O1 counts that element's sites, in the structure's order.", "The formation energy is relative to rhombohedral Bi, hcp Zn and O₂ molecules.", "The gap of an oxide of Zn, Cd, In or tetravalent Sn in r²SCAN+rVV10 is often half the real one."], "values": {"formation_energy_eV_per_atom": -1.381, "energy_above_hull_meV_per_atom": 57, "cohesive_energy_eV_per_atom": 3.98, "band_gap_eV": 2.15, "gap_is_direct": false, "least_direct_gap_eV": 2.45, "density_g_per_cm3": 8.83, "volume_Å3_per_atom": 14.71, "magnetic_order": "none", "formation_energy_with_spin_orbit_eV_per_atom": -1.264, "band_gap_with_spin_orbit_eV": 2.07, "least_direct_gap_with_spin_orbit_eV": 2.38, "dimensions_of_bonding": 3, "is_polar": false, "nearest_neighbours_Å": {"Zn–O": 1.99, "Bi–O": 2.14}, "neighbours": {"Bi": "6 O (3 at 2.14 to 2.22 and 3 at 2.56 to 2.66 Å)", "Zn": "6 O (2 at 1.99 and 4 at 2.25 Å, the nearest two 180° apart) [ZnO₆ octahedron, uneven bonds, angles 82 to 98°]", "O1": "1 Zn at 1.99 Å and 3 Bi (2 at 2.22 and 1 at 2.66 Å)", "O2": "3 Bi (1 at 2.14 and 2 at 2.56 Å) and 2 Zn at 2.25 Å"}, "shortest_distances_of_other_pairs_Å": {"Bi–Zn": 3.27, "Bi–Bi": 3.4, "Zn–Zn": 3.4}, "lowest_mixture_of_other_formulas": [{"formula": "Bi2O3", "space_group": "P2_1/c", "share_of_atoms": 0.714, "formation_energy_eV_per_atom": -1.346, "structure_is_from": "the Materials Project"}, {"formula": "ZnO", "space_group": "P6_3mc", "share_of_atoms": 0.286, "formation_energy_eV_per_atom": -1.665, "structure_is_from": "the Materials Project"}], "energy_above_that_mixture_meV_per_atom": 57}, "structure": {"cell": {"a": 10.231, "b": 3.401, "c": 6.598, "beta": 116.25}, "sites": [["Bi", "4i", 0.1994, 0, 0.7242], ["Zn", "2a", 0, 0, 0], ["O", "4i", 0.17, 0, 0.3027], ["O", "4i", 0.3763, 0, 0.0579]], "relaxed_in": "r²SCAN+rVV10", "before_relaxation": {"source": "a calculated one from the Materials Project", "space_group": "P-1", "cell": {"a": 3.487, "b": 6.697, "c": 10.316, "alpha": 101.6, "beta": 99.38, "gamma": 104.33}, "sites": [["Bi", "2i", 0.1992, 0.305, 0.0683], ["Bi", "2i", 0.2193, 0.8449, 0.6123], ["Zn", "2i", 0.0325, 0.7169, 0.271], ["O", "2i", 0.1534, 0.0248, 0.2551], ["O", "2i", 0.1854, 0.5994, 0.7799], ["O", "2i", 0.3545, 0.6444, 0.0923], ["O", "2i", 0.3702, 0.1779, 0.5946]]}}, "notes_on_the_results": {"notes": ["DFT reaches this structure both by itself and after a learned potential has taken the relaxation's first steps. No distortion of lower symmetry was looked for, except any that an order of spins or orbitals brings, so the crystal may be unstable against one.", "The crystal's relaxation began in space group P-1 with 14 atoms in the primitive cell, and ended within 0.03 Å of the higher symmetry of space group C2/m.", "Through its 6 O, Bi shares edges with 6 Bi and 3 Zn, and corners with 3 Zn. Through its 6 O, Zn shares edges with 6 Bi and 2 Zn, and corners with 6 Bi.", "The strongest bonds, judged by their lengths, form a three-dimensional network, which would be layers without the Bi–O bonds of 2.66 Å or more.", "Another structure of this formula, one built by analogy with a form of ZnSb₂O₄, in space group P4_2/mbc, lies 2 meV per atom below the crystal, which counts as a tie, and its volume is about 7% larger.", "No moments survive from a start with parallel spins.", "The band gap is indirect, from the zone-boundary point k = (1, 0, −0.5) to the zone-boundary point k = (1, 0, 0). The least direct gap lies at the zone-boundary point k = (1, 0, 0). Here k is in the reciprocal axes of the conventional cell."]}, "run_times": {"relaxation_and_ground_state": ["The learned potential PET-MAD, first guess at the structure, which DFT may not use (14 atoms): 18 s on 4 vCPUs (AMD EPYC).", "r²SCAN+rVV10 single point, 2 runs (14 atoms, spin-polarised): 7 s (56 k-points) and 7 s (48 k-points) on 16 vCPUs (AMD EPYC).", "r²SCAN+rVV10 single point, 2 runs (7 atoms): 6 s (60 k-points) and 11 s (108 k-points, spin-polarised) on 4 vCPUs (AMD EPYC).", "r²SCAN+rVV10 relaxation, 5 runs: from 7 s (14 atoms, 56 k-points, 2 steps) to 17 s (14 atoms, 56 k-points, 9 steps) on 16 vCPUs (AMD EPYC), summing to 57 s.", "r²SCAN+rVV10 relaxation (7 atoms, 108 k-points, 2 steps): 9 s on 4 vCPUs (AMD EPYC).", "r²SCAN+rVV10 single point with band energies, 3 runs (7 atoms, 108 k-points): from 7 s (bands at 31 k-points) to 13 s (bands at 178 k-points) on 4 vCPUs (AMD EPYC), summing to 28 s.", "r²SCAN+rVV10+SOC single point with band energies (7 atoms, 60 k-points, bands at 12 k-points): 4 s on 16 vCPUs (AMD EPYC).", "Together these used 25 vCPU-minutes."]}}